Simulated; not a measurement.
{"formula": "BaIn2Si3O10", "space_group": "P2_1/m", "property": "electric field gradients and quadrupole couplings", "method": {"name": "r²SCAN", "program": "dft", "known_error": "In our tests on 74 crystals, 83 quadrupole couplings of various elements lay typically 10% from the measured ones, and within 25% four times in five, though small ones can be far off."}, "notes": ["The gradients are for atoms at rest. Vzz is the tensor's principal value of largest size. A coupling is the size of eQVzz/h, for the isotope's tabulated quadrupole moment Q (Stone, IAEA, INDC(NDS)-0833, 2021). A site's number counts its element's sites in the structure's order.", "Spin–orbit coupling is left out, which can move the gradients at and beside In. In our tests it moved some heavy elements' by next to nothing, and Bi's in Bi₂Se₃ by over half.", "The remaining notes are on the crystal's structure and ground state.", "The gap in r²SCAN is typically 20 to 30% too narrow, by our tests."], "caution": "Some of these results are doubtful; see the notes after them.", "structure": {"cell": {"a": 5.34, "b": 11.995, "c": 6.651, "beta": 106.5}, "sites": [["Ba", "2e", 0.2442, 0.25, 0.4781], ["In", "4f", 0.1569, 0.6, 0.1785], ["Si", "2e", 0.423, 0.25, 0.0115], ["Si", "4f", 0.3005, 0.5569, 0.709], ["O", "2e", 0.122, 0.25, 0.8686], ["O", "2e", 0.6387, 0.25, 0.8828], ["O", "4f", 0.0952, 0.5475, 0.8535], ["O", "4f", 0.1493, 0.6177, 0.4921], ["O", "4f", 0.4399, 0.0592, 0.6918], ["O", "4f", 0.4612, 0.1419, 0.1651]], "relaxed_in": "r²SCAN", "starting_structure": "a guess, made by putting other elements into another crystal's structure, and relaxing or resizing it with learned potentials"}, "values": {"sites": {"Ba": {"Vzz_1e21_V_per_m2": 11.4, "asymmetry": 0.31, "isotope": "137Ba", "quadrupole_coupling_size_MHz": 65.2, "highest_NQR_line_MHz": 33.1}, "In": {"Vzz_1e21_V_per_m2": 6.57, "asymmetry": 0.71, "Vzz_axis": "at 84° to its shortest bond (to O)", "isotope": "115In", "quadrupole_coupling_size_MHz": 123, "highest_NQR_line_MHz": 19.6}, "Si1": {"Vzz_1e21_V_per_m2": -1.84, "asymmetry": 0.87}, "Si2": {"Vzz_1e21_V_per_m2": 3.22, "asymmetry": 0.93}, "O1": {"Vzz_1e21_V_per_m2": -5.24, "asymmetry": 0.5, "isotope": "17O", "quadrupole_coupling_size_MHz": 3.24, "highest_NQR_line_MHz": 0.931}, "O2": {"Vzz_1e21_V_per_m2": 5.17, "asymmetry": 0.93, "isotope": "17O", "quadrupole_coupling_size_MHz": 3.2, "highest_NQR_line_MHz": 0.856}, "O3": {"Vzz_1e21_V_per_m2": -6.34, "asymmetry": 0.45, "isotope": "17O", "quadrupole_coupling_size_MHz": 3.92, "highest_NQR_line_MHz": 1.14}, "O4": {"Vzz_1e21_V_per_m2": 6.81, "asymmetry": 0.35, "isotope": "17O", "quadrupole_coupling_size_MHz": 4.22, "highest_NQR_line_MHz": 1.24}, "O5": {"Vzz_1e21_V_per_m2": 5.96, "asymmetry": 0.71, "isotope": "17O", "quadrupole_coupling_size_MHz": 3.69, "highest_NQR_line_MHz": 1.02}, "O6": {"Vzz_1e21_V_per_m2": 7.72, "asymmetry": 0.41, "isotope": "17O", "quadrupole_coupling_size_MHz": 4.78, "highest_NQR_line_MHz": 1.39}}}, "ground_state": {"method": "r²SCAN", "program": "dft", "energy_above_hull_meV_per_atom": 0, "magnetic_order": "none"}, "notes_on_the_results": {"notes": ["By Löwdin's projections, In's p orbital along the axis of Vzz holds 0.35 electrons, and the two across it 0.38 each on average. These counts move charge from anions to cations, so they compare only between sites with like neighbours, and to about 0.03 electron. In our tests an imbalance of under 0.2 electron followed the gradient poorly.", "Where the asymmetry is near 1, Vzz's sign and axis say little."]}, "run_times": {"this_property": ["r²SCAN single point with electric field gradients (32 atoms, 96 k-points): 19 s on 16 vCPUs (AMD EPYC).", "r²SCAN single point (32 atoms, 96 k-points): 25 s on 16 vCPUs (AMD EPYC).", "Together these used 12 vCPU-minutes."]}}